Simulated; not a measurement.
{"formula": "CeRu4P12", "space_group": "Im-3", "property": "relaxed structure and ground state", "method": {"name": "vdW-DF3-opt2", "program": "VASP 6.6.1", "in_general": "The crystal is relaxed with density functional theory in VASP, a plane-wave PAW code, using vdW-DF3-opt2, a nonlocal van der Waals functional, with spin. DFT starts from a learned potential's guess (PET-MAD or PET-OMat) where that lies near the starting structure, and from the starting structure too where the guess goes far. A few collinear magnetic orders are tried wherever a moment survives, and the relaxation keeps the starting symmetry unless such an order lowers it. All this is at 0 K, for perfectly ordered crystals, without zero-point energy, spin–orbit coupling or a Hubbard U. VASP gives the energies, forces and stresses, and our own optimiser moves the atoms and the cell, with the stress corrected for the finite cutoff."}, "notes": ["Ce's 4f electrons are in the valence. Functionals often place such levels poorly, and we haven't tested vdW-DF3-opt2 on them."], "structure": {"cell": {"a": 8.065}, "sites": [["Ce", "2a", 0, 0, 0], ["Ru", "8c", 0.25, 0.25, 0.25], ["P", "24g", 0, 0.1443, 0.3555]], "relaxed_in": "vdW-DF3-opt2", "starting_structure": "a calculated one from the Materials Project", "before_relaxation": {"space_group": "Im-3", "cell": {"a": 8.055}, "sites": [["Ce", "2a", 0, 0, 0], ["Ru", "8c", 0.25, 0.25, 0.25], ["P", "24g", 0, 0.1433, 0.3565]]}}, "values": {"volume_Å3_per_atom": 15.43, "density_g_per_cm3": 5.8, "formation_energy_eV_per_atom": -0.724, "band_gap_eV": 0.18, "least_direct_gap_eV": 0.18, "magnetic_order": "none"}, "notes_on_the_results": {"notes": ["Relaxed CeRu₄P₁₂: space group Im-3, 17 atoms in the primitive cell, 15.43 Å³ per atom, 5.80 g/cm³", "Neighbours: Ce has 12 P at 3.09 Å and 8 Ru at 3.49 Å. Ru has 6 P at 2.35 Å and 2 Ce at 3.49 Å [RuP₆ octahedron, angles 82 to 98°]. P has 2 P at 2.33 Å, 2 Ru at 2.35 Å and 1 Ce at 3.09 Å.", "Formation energy: −0.724 eV per atom, from fcc Ce (space group Fm-3m), hcp Ru (space group P6_3/mmc) and black P (space group Cmce; measured enthalpies usually start from red P or else from white P, which lies higher).", "Magnetism: no moments survive from a start with parallel spins. The first, coarse run had moments, which died in the relaxation.", "Band gap (vdW-DF3-opt2): 0.18 eV, direct, at Γ. The conduction bands are as low at a point near k = (0.42, 0, 0.27), to within 0.01 eV. Here k is in the reciprocal axes of the conventional cell."]}, "run_times": {"this_calculation": ["VASP, vdW-DF3-opt2 single point, 3 runs (17 atoms): from 1.9 min (5×5×5 k-mesh) to 4.5 min (3×3×3 k-mesh, spin-polarised, light settings) on 32 vCPUs (AMD EPYC), summing to 8.5 min.", "The learned potential PET-OMat, finite-difference Hessian to precondition DFT's relaxation, 2 runs (17 atoms): 10 to 11 s each on 4 vCPUs (AMD EPYC).", "VASP, vdW-DF3-opt2 relaxation, 2 runs (17 atoms, 32 k-points, spin-polarised, 3 steps): 6.9 to 7.6 min each on 32 vCPUs (AMD EPYC).", "VASP, vdW-DF3-opt2 single point with band energies (17 atoms, 5×5×5 k-mesh, bands at 70 k-points): 4.0 min on 32 vCPUs (AMD EPYC).", "Together these used 14 vCPU-hours."]}}